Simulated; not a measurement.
{"step": "MoO2Cl2* → MoOCl2* + O*", "covered_by": "O*, 12 in the cell, or 10.8 a nm²", "face": "Mo(321)", "about": "Part of a network of reactions for the thermal atomic layer deposition of Mo on itself. The slab was cut from the crystal at rev-vdW-DF2's lattice (a = 3.149 Å), and is 8.2 Å thick, with its lowest 45% of atoms held. It has narrow (110) terraces, between close-packed steps. In rev-vdW-DF2's tests of this slab with Cl, CO and an adatom, a finer k-mesh than the energies' moved an energy of adsorption by up to 0.02 eV (0.9%), a wider cell (where the site was the same) by 0.010 eV (0.5%), and more held layers by 0.007 eV (0.4%), where the percentages are of those energies' mean size.", "method": "Plane-wave PAW DFT in our DFT code. rev-vdW-DF2 made the structures and vibrations, from starts that learned potentials proposed, and r²SCAN+rVV10, optB88-vdW and RPBE are single points on those structures. optB88-vdW is close kin to rev-vdW-DF2, so their agreement shows little. RPBE has no dispersion, so it binds large fragments too weakly, to the slab and to each other. A star marks what is adsorbed. Energies are electronic, with no zero-point energy unless they say so. PET-MAD ran with D3 dispersion. The slab is Mo66, with its lowest 30 atoms held, in a cell of 1.11 nm² by 25 Å, with a dipole correction. Its k-mesh is 2×2 shifted for structures and 3×3 for energies, which are extrapolated from a Gaussian smearing of 0.2 eV. Each energy had a search for lower electronic states. rev-vdW-DF2's also tested for a magnet, and the other methods have spin only where it found one. In a bond or a structure the slab's atoms are marked (s) and the layer's (l), and z is from the slab's highest atom under the layer alone. Atoms count as bonded within 1.22 times the sum of their covalent radii plus 0.1 Å, and hollows of different stacking aren't told apart. Wavenumbers are with the slab held still, so by the reduced mass the stretch of a bond to one of its atoms is too low, by up to about half where that atom is much the lighter. The layer is held still too, so the stretch of a heavy atom's bond to one of its light atoms can be several times too low. The layer's copies are spectators, and whatever the equation names is added to them. Every structure has that same count, which stay whole on the slab but are arranged anew, and its energy is taken against the layer alone, as its own search arranged it, which needn't be the lowest way. What is added can squeeze the spectators into the rest of a small cell, which can cost more than on a wide face at this coverage. Only a metal atom that is added, bare or in a complex, may bond to spectators, and not if one of its ligands is their like. Any other bond to one counts as another species, and so as another step. Whether such a layer would form, or last at a process's temperature, isn't tested here. Each reactant and product is at its lowest found, in a cell of its own with the whole layer. But MoO2Cl2* was sought by landing the free molecule, so a lower form may lie behind a barrier. A path may pass through such a form, and the values still count from the given one.", "the_layer_alone_in_rev-vdW-DF2": {"copies_by_their_bonds": {"O to 3 Mo": 12}}, "search": "The learned potential PET-MAD began 18 scans and 40 guesses with the bonds half made, tried tops in 64 further arrangements of the spectators, and refined the lowest. Another search began from a low pose of MoO2Cl2* that DFT had relaxed, and DFT also tried pulling that apart. DFT tried only the lowest few paths, and a lower one may exist. Moves between sites, of the spectators too, are taken to be faster than the step.", "known_errors": ["Against 15 barriers of small molecules on Ru, Rh, Ir and NiAl, derived from measurements (three are those of functionals that match molecular beams, one of them RPBE), the mean absolute error was 0.41 eV (46% of the mean size) in rev-vdW-DF2, 0.50 (55%) in r²SCAN+rVV10, 0.35 (39%) in optB88-vdW and 0.16 (18%) in RPBE. On average rev-vdW-DF2 put the 7 from the gas 0.56 eV (77%) too low, the 5 splittings on the surface 0.29 eV (31%) too low and the 3 recombinations 0.28 eV (22%) too high. In rev-vdW-DF2, 29 differences between them of over 0.2 eV (0.87 on average) were 58% off, and 86% had the right sign. So rev-vdW-DF2 missed our pass mark (0.2 eV and 25%, with differences under 50% off and 85% right in sign). RPBE met it. Trends between faces are barely tested. No measured case had a halogen, a precursor or a large ligand, or was on Mo or a silicide.", "In all 26 whole reactions that were checked against tabulated enthalpies (of metal halides, carbonyls and RuO₄), all four methods put the way from the gaseous precursor to the film too far uphill, by a mean 1.6 to 1.9 eV a molecule (47% to 57% of the mean size). Their spread doesn't show this error, and how it's shared among the steps is unknown.", "That check is of clean faces. Among spectators only two values were checked, water's binding among O on Ru and CO's barrier to burning among O on Rh (with 0.44 of a layer, against the measured 0.5), and the mean absolute error was 0.18 eV (20% of the mean size) in rev-vdW-DF2, 0.33 (37%) in r²SCAN+rVV10, 0.18 (21%) in optB88-vdW and 0.27 (30%) in RPBE. These are too few for a pass.", "A lower arrangement may exist. A fragment that is no step's reactant has seldom had such a start.", "Of 161 random states and tops on covered faces, a search twice as long from another seed found one lower by over 0.1 eV for 29 (18%), by 1.12 eV at most, and only a higher one for 25. It found one for 1 of the 2 that had none.", "In 14 random cases with no spin in the narrower cells, VASP's r²SCAN+rVV10 gave the saddles' heights over their two ends within 0.008 eV of this program's on average (1.0% of their mean size), and 0.04 eV at worst."], "outcome": "The top is a saddle that was converged on DFT's forces, with a negative curvature along its mode. DFT relaxations from its two sides gave the structures before and after it. Those could stop at 0.05 eV/Å, so either may be a shelf and no true minimum. The Mo–O distance is already 2.76 Å in the minimum before this saddle, which is past what counts as a bond. ", "top_above_the_reactants_eV": {"covered": {"r²SCAN+rVV10": 0.81, "optB88-vdW": 0.72, "RPBE": 0.47}, "clean": {"rev-vdW-DF2": 0.28, "r²SCAN+rVV10": 0.25, "optB88-vdW": 0.29, "RPBE": 0.3}}, "top_above_the_free_molecule_eV": {"covered": {"rev-vdW-DF2": -1.87, "r²SCAN+rVV10": -2.28, "optB88-vdW": -1.89, "RPBE": 0.13, "range": "2.41 eV, 156% of their mean size (0.41 eV without RPBE)", "signs": "differ, but only by RPBE's"}, "clean": {"rev-vdW-DF2": -5.89, "r²SCAN+rVV10": -6.57, "optB88-vdW": -5.8, "RPBE": -3.85}}, "rise_of_the_top_from_the_clean_face_eV": {"rev-vdW-DF2": 4.02, "r²SCAN+rVV10": 4.29, "optB88-vdW": 3.91, "RPBE": 3.98, "range": "0.38 eV, 9% of their mean size (0.38 eV without RPBE)", "signs": "agree"}, "entrance": "PET-MAD pressed the molecule through the layer onto the slab and lifted it off in several ways, and DFT relaxed only the highest point of the lowest one or two, with the height of its centre held and springs that keep its bonds from stretching far, which can raise it. A point whose layer then moved by over 0.8 Å is passed over, so the easiest way in may be lower. It lay 3.9 Å from the slab, and at 0.35 eV against the free molecule in rev-vdW-DF2. It was still 2.8 Å above the layer there, so that energy probably comes from bending the molecule or rearranging the layer, which weren't told apart. It may be a real cost of getting ready to bind, or may be the search's.", "rates": {"about": "By transition-state theory, at kT/h over the highest in free energy of the top and the two sides, with no tunnelling, diffusion or count of equivalent paths. Where two fragments meet, a constant is per site, and is to be multiplied by both coverages. The adsorbate's atoms vibrate harmonically on a rigid slab, with imaginary modes and those under 50 cm⁻¹ raised to that, which understates the entropy of what is loosely bound. They leave out the layer's own vibrations and the entropy of its arrangements. The products apart have no energy here, so no rise to them is counted.", "°C": [200, 300, 400], "forward": {"rev-vdW-DF2_zero_point_change_to_the_top_eV": -0.01, "rev-vdW-DF2_prefactor_over_the_top_at_300_°C_per_s": "7.2e+12", "log10_rate_constant_per_s": {"rev-vdW-DF2": [4.9, 6.3, 7.3], "r²SCAN+rVV10": [4.4, 5.9, 6.9], "optB88-vdW": [5.3, 6.6, 7.6], "RPBE": [8.0, 8.9, 9.5], "range": [3.6, 3.0, 2.6], "range_without_RPBE": [0.9, 0.7, 0.7]}}, "from_the_gas": {"about": "Of an ideal gas that is trapped at every collision, and then either leaves or takes this step, on 15 sites a nm². It assumes a free way to where the path begins, which may be a ready hole in the layer, so the real chance may be orders of magnitude lower.", "collisions_per_site_and_s_at_10_Pa": [5700.0, 5200.0, 4800.0], "log10_chance_per_collision_if_the_way_in_is_free": {"rev-vdW-DF2": [0.0, 0.0, 0.0], "r²SCAN+rVV10": [0.0, 0.0, 0.0], "optB88-vdW": [0.0, 0.0, 0.0], "RPBE": [-8.3, -7.9, -7.6], "range": [8.3, 7.9, 7.6], "range_without_RPBE": [0.0, 0.0, 0.0]}}}, "in_rev-vdW-DF2": {"apart": {"MoO2Cl2*": "Mo to 4 Mo; Cl to 2 Mo (×2); O to 2 Mo (×2)"}, "along_the_path": {"before": {"eV_against_the_top_on_the_structures_mesh": -0.3, "parting_Mo1–O5_Å": 2.76, "bonded": "Mo to 4 Mo; Cl to 2 Mo (×2); O to 2 Mo; O to 3 Mo"}, "top": {"eV_against_the_top_on_the_structures_mesh": 0.0, "parting_Mo1–O5_Å": 3.22, "bonded": "Mo to 6 Mo; Cl to 1 Mo; Cl to 2 Mo; O to 3 Mo (×2)"}, "after": {"eV_against_the_top_on_the_structures_mesh": -0.85, "parting_Mo1–O5_Å": 3.77, "bonded": "Mo to 6 Mo; Cl to 1 Mo; Cl to 2 Mo; O to 4 Mo; O to 3 Mo"}}, "at_the_top": {"bonds_to_the_slab_Å": {"Mo1–Mo(s)": [2.43, 2.69, 2.82, 2.92, 3.19, 3.38], "Cl2–Mo(s)": [2.59], "Cl3–Mo(s)": [2.52, 2.62], "O4–Mo(s)": [1.99, 2.18, 2.41], "O5–Mo(s)": [2.02, 2.02, 2.06]}, "own_bonds_Å": {"Mo1–Cl2": 2.35, "Mo1–Cl3": 2.58, "Mo1–O4": 1.98}, "bader_charge_e": -2.19, "bader_charges_e": {"Mo1": 0.83, "Cl2": -0.49, "Cl3": -0.47, "O4": -1.05, "O5": -1.01}, "work_function_eV": {"the_layer_alone": 5.36, "with_it": 6.08}, "wavenumbers_cm-1": "55 81 120 135 168 173 201 253 267 342 408 420 427 531 581", "to_the_nearest_spectators_Å": ["O4–O(l) 2.38", "O5–O(l) 2.70", "Cl2–O(l) 2.76"], "structure_Å": "Mo1 0.00 0.00 0.62; Cl2 2.11 -0.02 1.66; Cl3 -1.08 -1.71 2.24; O4 -1.89 0.60 0.65; O5 0.47 3.18 0.53; Mo(s) 0.18 -0.53 -1.74; Mo(s) -1.79 1.32 -1.66; Mo(s) 1.16 2.01 -0.97; Mo(s) 3.10 0.25 -0.71; Mo(s) -0.16 -2.89 0.20; Mo(s) -2.30 -1.23 -0.02; Mo(s) -3.95 0.89 0.00; Mo(s) -0.86 3.90 -0.86; Mo(s) 1.84 4.58 0.02; O(l) -2.55 2.67 -0.35; O(l) 2.97 3.61 1.48; O(l) 4.61 -0.38 0.56"}}, "doubts": ["Some of these results are doubtful; see the notes after them."], "notes_on_the_results": {"doubts": ["In rev-vdW-DF2 1 of 4 starts of MoO2Cl2* didn't stay as they were. The lowest of those became MoO2* + 2 Cl*, 0.48 eV below the given state, which may be short-lived.", "In rev-vdW-DF2 2 of 5 starts of MoO2Cl2* on the clean face didn't stay as they were. The lowest of those became MoO2Cl* + Cl*, 0.04 eV above the given state, which may be short-lived.", "On PET-MAD 71 of 112 starts of MoO2Cl2* on the clean face broke up, so it may split as it lands. Its state is only the lowest that stayed whole.", "On a rigid slab the saddle has no imaginary mode, so its lowest one is left out of the rates."]}, "run_times": ["a search for a fragment's layers with the learned potential PET-MAD (92 atoms): 1,956 s on 16 vCPUs (AMD EPYC).", "anneals by molecular dynamics, and relaxations with a learned potential, and not DFT (78 atoms): 146 s on one shared H100.", "relaxations with a learned potential, and not DFT (78 atoms): 1 s on one shared H100.", "rev-vdW-DF2 relaxation of a slab in our DFT code, 5 runs (78 atoms): 87 to 190 s each on 16 vCPUs (AMD EPYC).", "rev-vdW-DF2 single point on a slab in our DFT code, with a search for lower electronic states, 3 runs (78 to 83 atoms): 26 to 760 s each on 16 vCPUs (AMD EPYC).", "a search for a fragment's poses with the learned potential PET-MAD (71 atoms): 1,228 s on 16 vCPUs (AMD EPYC).", "a search for a step's saddles with the learned potential PET-MAD, 3 runs (71 to 83 atoms): 833 to 1,395 s each on 16 vCPUs (AMD EPYC, Intel Xeon).", "a search for a fragment's poses among spectators with the learned potential PET-MAD (83 atoms): 671 s on 16 vCPUs (AMD EPYC).", "rev-vdW-DF2 search for a saddle and its ends in our DFT code, with the learned potential PET-MAD choosing the steps, 6 runs (83 atoms): 275 to 3,180 s each on 16 vCPUs (AMD EPYC, Intel Xeon).", "r²SCAN+rVV10 single point on a slab in our DFT code, with a search for lower electronic states, 2 runs (78 to 83 atoms): 180 to 300 s each on 16 vCPUs (AMD EPYC).", "optB88-vdW single point on a slab in our DFT code, with a search for lower electronic states, 2 runs (78 to 83 atoms): 49 to 74 s each on 16 vCPUs (AMD EPYC).", "RPBE single point on a slab in our DFT code, with a search for lower electronic states, 2 runs (78 to 83 atoms): 44 to 58 s each on 16 vCPUs (AMD EPYC).", "rev-vdW-DF2 force constants of an adsorbate by finite differences in our DFT code (83 atoms): 733 s on 16 vCPUs (AMD EPYC)."]}